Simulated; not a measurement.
{"formula": "Ce3Al4Si6", "space_group": "P-3m1", "property": "orbital make-up of the electronic states", "method": {"name": "r²SCAN, with Löwdin's projections of the states", "program": "our DFT code", "known_error": "In our tests on 61 crystals, our DFT code and VASP agreed within 0.05 eV on a centre and 1 point on a share nine times in ten, but another choice of orbitals often changes a share by 10 to 60% of itself, and typically moves a centre by 0.1 eV, or by 0.3 for an early metal's d and 0.7 for a metal's p."}, "notes": ["Our DFT code projects the states on free atoms' orbitals, made orthogonal by Löwdin's method, and our own script averages over energy, so counts and shares are approximate.", "A shell's centre is the mean energy of the middle 80% of its filled states, over all its element's atoms, and its marks are the means around their 10% and 90% points. Its count includes its share of the bonds, so a formally empty shell has one too.", "Energies are from the Fermi level, and states are counted down to −12 eV, or −17 for Ce 5d, Al 3p and Si 3p. A shell may have gaps between its marks, so its centre is a mean and needn't be a level. Weight in a distant band can pull a mark far out, and the centre too.", "Densities of states are of both spins, and are converged to about 5%, except beside narrow peaks and in dips. Those at the Fermi level are averaged over about 0.1 eV, so beside a steep edge they take in its tail.", "The rest of the states lies in shells that aren't named, such as most elements' outer s, or in no orbital, as between the atoms. Most metals' empty p shells aren't projected on, so their neighbours' counts and shares take in part of that weight.", "The d shell of Ce is wide enough to take in part of the neighbours' states, so its weight in the filled states and at the Fermi level can be too high.", "These states are calculated without spin–orbit coupling, which would split Ce 4f.", "The remaining notes are on the crystal's structure and ground state.", "r²SCAN leaves the 4f electron of trivalent Ce at the Fermi level, which can make an insulator a metal. A partly filled 4f shell has several states in r²SCAN, and a calculation can end in one that is up to 0.1 eV per atom above the lowest.", "r²SCAN can give a metal moments that are too large, or that the real one lacks, and can choose the wrong order."], "caution": "The crystal's structure or ground state is in some doubt; see the notes after the results.", "values": {"filled_shells": {"Ce 5d": {"electrons_per_atom": 2.3, "centre_eV": -2.71, "lower_mark_eV": -7.7, "upper_mark_eV": -0.5}, "Ce 4f": {"electrons_per_atom": 1.2, "centre_eV": -0.43, "lower_mark_eV": -1.8, "upper_mark_eV": -0.1}, "Al 3p": {"electrons_per_atom": 1.9, "centre_eV": -4.72, "lower_mark_eV": -9.4, "upper_mark_eV": -1.8}, "Si 3p": {"electrons_per_atom": 3.0, "centre_eV": -3.36, "lower_mark_eV": -6.6, "upper_mark_eV": -1.3}}, "states_at_the_fermi_level_per_eV_per_atom": 0.43, "mean_states_per_eV_per_atom_in_ranges_from_the_fermi_level": {"−1.5 to 0 eV": 0.43, "−0.3 to 0 eV": 0.59, "0 to 0.3 eV": 0.52, "0 to 1.5 eV": 1.63}, "shares_at_the_fermi_level_percent": {"Ce 4f": 35, "Ce 5d": 27, "Si 3p": 15, "Al 3p": 8, "the rest": 15}, "states_at_the_fermi_level_per_eV_per_atom_of_its_element": {"Ce 5d": 0.5, "Ce 4f": 0.65, "Al 3p": 0.12, "Si 3p": 0.14}}, "structure": {"cell": {"a": 4.167, "c": 18.148}, "sites": [["Ce", "1a", 0, 0, 0], ["Ce", "2c", 0, 0, 0.3888], ["Al", "2d", "1/3", "2/3", 0.1413], ["Al", "2d", "1/3", "2/3", 0.7557], ["Si", "2d", "1/3", "2/3", 0.2813], ["Si", "2d", "1/3", "2/3", 0.5038], ["Si", "2d", "1/3", "2/3", 0.8964]], "relaxed_in": "r²SCAN", "starting_structure": "a calculated one from the Materials Project"}, "ground_state": {"method": "r²SCAN", "program": "our DFT code", "energy_above_hull_meV_per_atom": 0, "magnetic_order": "ferromagnetic", "kind_of_order_is_decided_in_this_method": false}, "notes_on_the_results": {"notes": ["Within 1.5 eV of the Fermi level the density of states, per eV and atom and averaged over about 0.1 eV, is highest (3.39) at +1.35 eV. Within 1.5 eV of the Fermi level it is lowest (0.28) at −0.90 eV.", "The remaining notes are on the crystal's structure and ground state.", "The magnetic order is undecided, since the lowest states are too close to rank with confidence.", "A distortion to a lower symmetry shifts atoms by up to 0.01 Å, which is averaged out in the structure that is given."]}, "run_times": {"this_property": ["Our DFT code, r²SCAN single point with density of states (26 atoms, 135 k-points, 576-point k-mesh for the density of states, spin-polarised): 17 min on 16 vCPUs (AMD EPYC)."]}}